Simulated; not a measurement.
{"formula": "VW2Mo", "space_group": "F-43m", "property": "relaxed structure and formation energy", "method": {"name": "r²SCAN", "program": "our DFT code", "known_error": "On alloys and other crystals with few anions or none in our tests, it missed measured formation enthalpies by 0.05 eV per atom and volumes by 1.5% on average. Its competing phases and elements may have used one too. Put on one zero, their energies agreed within 0.13 meV per atom in nine of ten, but about one magnetic run in fifty ended in another state."}, "notes": ["A learned potential took the relaxation's first steps, and DFT finished it. No distortion of lower symmetry was looked for, except any that an order of spins or orbitals brings, so the crystal may be unstable against one.", "The values with spin–orbit coupling rest on a further run, with no atom moved. All the others leave it out. In our tests on six compounds, our DFT code and VASP differed by 0.01 eV per atom on average in the coupling's effect on the formation energy.", "The hull is built from a list of measured and predicted phases of these elements, in the same method. Most of those were relaxed by a learned potential and then loosely by DFT, which in a few left the potential's cell as it was.", "In our tests the cohesive energies of 22 transition metals missed by 0.4 eV per atom on average, and a compound carries its elements' errors in proportion.", "The states at the Fermi level are averaged over about 0.1 eV.", "A label such as W1 counts that element's sites, in the structure's order.", "The formation energy is relative to bcc V, bcc W and bcc Mo.", "Our list of phases has no other structure of this formula, so none was compared."], "values": {"formation_energy_eV_per_atom": -0.1, "energy_above_hull_meV_per_atom": 2, "cohesive_energy_eV_per_atom": 6.66, "band_gap_eV": 0.0, "states_at_fermi_level_per_eV_per_atom": 0.43, "unenhanced_sommerfeld_coefficient_mJ_per_K2_per_mol_of_atoms": 1.02, "density_g_per_cm3": 14.09, "volume_Å3_per_atom": 15.16, "magnetic_order": "none", "formation_energy_with_spin_orbit_eV_per_atom": -0.088, "band_gap_with_spin_orbit_eV": 0.0, "states_at_fermi_level_with_spin_orbit_per_eV_per_atom": 0.44, "dimensions_of_bonding": 3, "is_polar": false, "nearest_neighbours_Å": {"V–Mo": 2.7, "V–W": 2.7, "W–W": 2.7}, "neighbours": {"V": "10 W (4 at 2.70 and 6 at 3.12 Å) and 4 Mo at 2.70 Å", "W1": "4 W at 2.70 Å, 4 Mo at 2.70 Å and 6 V at 3.12 Å", "W2": "4 W at 2.70 Å, 4 V at 2.70 Å and 6 Mo at 3.12 Å", "Mo": "4 V at 2.70 Å and 10 W (4 at 2.70 and 6 at 3.12 Å)"}, "lowest_mixture_of_other_formulas": [{"formula": "V2W7", "space_group": "P-3m1", "share_of_atoms": 0.562, "formation_energy_eV_per_atom": -0.087, "structure_is_by_analogy": true}, {"formula": "VWMo2", "space_group": "Fm-3m", "share_of_atoms": 0.25, "formation_energy_eV_per_atom": -0.111, "structure_is_from": "OQMD"}, {"formula": "VMo2", "space_group": "I4/mmm", "share_of_atoms": 0.188, "formation_energy_eV_per_atom": -0.131, "structure_is_from": "Alexandria"}], "energy_above_that_mixture_meV_per_atom": 2}, "structure": {"cell": {"a": 6.236}, "sites": [["V", "4a", 0, 0, 0], ["W", "4b", 0.5, 0.5, 0.5], ["W", "4c", 0.25, 0.25, 0.25], ["Mo", "4d", 0.75, 0.75, 0.75]], "relaxed_in": "r²SCAN", "before_relaxation": {"source": "a calculated one from the Open Quantum Materials Database", "space_group": "F-43m", "cell": {"a": 6.259}, "sites": [["V", "4a", 0, 0, 0], ["W", "4b", 0.5, 0.5, 0.5], ["W", "4c", 0.25, 0.25, 0.25], ["Mo", "4d", 0.75, 0.75, 0.75]]}}, "notes_on_the_results": {"notes": ["The relaxed crystal is itself among the listed phases, one from OQMD.", "No lower state came from starting with parallel or opposed spins."]}, "run_times": {"relaxation_and_ground_state": ["The learned potential PET-OMat, first guess at the structure, which DFT may not use (4 atoms): 6 s on 4 vCPUs (Intel Xeon).", "Our DFT code, r²SCAN single point, 7 runs: from 5 s (4 atoms, 8×8×8 k-mesh, light settings) to 15 s (8 atoms, 256 k-points, spin-polarised, light settings) on 4 vCPUs (AMD EPYC), summing to 62 s.", "Our DFT code, r²SCAN relaxation, 2 runs (4 atoms, 4 steps): 9 s (9×9×9 k-mesh) and 16 s (15×15×15 k-mesh) on 4 vCPUs (AMD EPYC).", "Our DFT code, r²SCAN single point with band energies (4 atoms, 9×9×9 k-mesh, bands at 132 k-points): 9 s on 4 vCPUs (AMD EPYC).", "Our DFT code, r²SCAN single point with density of states (4 atoms, 13×13×13 k-mesh): 11 s on 4 vCPUs (AMD EPYC).", "Our DFT code, r²SCAN+SOC single point with density of states (4 atoms, 13×13×13 k-mesh): 11 s on 16 vCPUs (AMD EPYC).", "Together these used 10 vCPU-minutes."]}}